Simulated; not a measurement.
{"formula": "La3Pd2Pt", "space_group": "Cmmm", "property": "electric field gradients and quadrupole couplings", "method": {"name": "r²SCAN", "program": "dft", "known_error": "In our tests on 74 crystals, 83 quadrupole couplings of various elements lay typically 10% from the measured ones, and within 25% four times in five, though small ones can be far off."}, "notes": ["Spin–orbit coupling is left out, which can move the gradients at and beside Pt. In our tests it moved some heavy elements' by next to nothing, and Bi's in Bi₂Se₃ by over half."], "caution": "Some of these results are doubtful; see the notes after them.", "values": {"sites": null}, "structure": {"cell": {"a": 5.138, "b": 15.683, "c": 7.334}, "sites": [["La", "4k", 0, 0, 0.2479], ["La", "8n", 0, 0.3314, 0.2564], ["Pd", "2b", 0.5, 0, 0], ["Pd", "2c", 0.5, 0, 0.5], ["Pd", "4i", 0, 0.1736, 0], ["Pt", "4j", 0, 0.1555, 0.5]], "relaxed_in": "r²SCAN", "starting_structure": "a calculated one from the Alexandria database"}, "ground_state": {"method": "r²SCAN", "program": "dft", "energy_above_hull_meV_per_atom": 92, "magnetic_order": "none"}, "notes_on_the_results": {"notes": ["The gradients are for atoms at rest. Vzz is the tensor's principal value of largest size, in 10²¹ V/m², and η its asymmetry. A site's number counts its element's sites in the structure's order. None is given as a value, since a gradient at Pt didn't settle.", "The gradient at Pt didn't settle, since its Vzz of about −1.81 changes by 0.48 on a coarser mesh of k-points.", "Vzz at other sites: La1 −1.51, La2 +1.39, Pd1 +3.31, Pd2 +0.90, Pd3 −0.57. Vzz at Pd3 is unsure, since it changes much with the k-points.", "At another element's site that isn't called unsure, a coarser mesh of k-points may change the gradient by up to a quarter, or by 0.04 × 10²¹ V/m² where it is small."]}, "run_times": {"this_property": ["r²SCAN single point with electric field gradients, 2 runs (12 atoms, 800 eV cutoff): 53 s (648 k-points) and 72 s (320 k-points) on 16 vCPUs."]}}